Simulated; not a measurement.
{"formula": "Mg2NiZn2", "space_group": "C2/c", "property": "optical response and colour of a metal", "method": {"name": "r²SCAN", "program": "dft", "known_error": "In our tests on 21 metals, its reflectance near 633 nm missed the measured one by 4 percentage points in the median, but by 19 to 28 in copper, TiN and AuAl₂, and in an earlier test by 38 in VN."}, "notes": ["The spectrum is that of independent particles, without local fields or spin–orbit coupling. The free electrons' damping isn't calculated, but taken as 0.1 eV. The transitions between bands are smeared by 0.1 eV, and their lifetimes, which would smooth peaks and dips, are left out.", "A reflectance is a flat surface's at normal incidence, and the colour is that of its mirror reflection in daylight. They and ε are means over polarisations. The film is free-standing and has that mean ε, and the sunlight is AM1.5G. The sphere is far smaller than the wavelength, and a value for a range is a mean over photon energy. The dip is the lowest clear local minimum from 390 to 750 nm, and its place is only rough.", "The lowest plasmon is taken as the first energy at which ε₁ rises through zero with an ε₂ under 2, or under 5 if that zero is sharp. The strongest peak of energy loss can lie far higher. Over 8 eV ε₁ often grazes zero, so the plasmon can be many eV wide, and another zero could have counted. Its energy hasn't been tested against measurement."], "values": {"unscreened_plasma_energy_of_free_electrons_eV": 5.18, "least_unscreened_plasma_energy_over_polarisations_eV": 4.75, "polarisation_of_plasmon_and_onset": "in the direction in which the crystal conducts best", "lowest_plasmon_eV": 12.52, "interband_onset_eV": null, "reflectance_percent": {"450 nm": 68, "550 nm": 66, "633 nm": 66, "650 nm": 67}, "permittivity_at_633_nm": {"ε1": -9.6, "ε2": 22}, "dip_in_reflectance": {"wavelength_nm": 600, "reflectance_percent": 65}, "interband_ε2": {"0.5 eV": 111, "0.75 eV": 69, "1 eV": 42, "1.25 eV": 30, "1.5 eV": 25, "2 eV": 22, "3 eV": 12, "5 eV": 3.6}, "plasmonic_quality_−ε1/ε2_at_633_nm": 0.44, "colour_CIELAB": {"L*": 85, "a*": 0, "b*": -2, "C*": 2}, "sunlight_absorbed_by_an_opaque_piece_percent": 28, "daylight_through_a_10_nm_film_percent": 18, "width_of_hyperbolic_range_eV": 0.0, "absorption_of_a_small_sphere_in_water_um2_per_um3": {"400 to 700 nm": 12, "700 to 1350 nm": 3.7}, "mean_interband_ε2_from_800_to_2500_nm": 50}, "structure": {"cell": {"a": 8.969, "b": 5.266, "c": 6.968, "beta": 106.36}, "sites": [["Mg", "8f", 0.1558, 0.1165, 0.1398], ["Ni", "4e", 0, 0.7051, 0.25], ["Zn", "8f", 0.1206, 0.3737, 0.4848]], "relaxed_in": "r²SCAN", "starting_structure": "a calculated one from the Alexandria database"}, "ground_state": {"method": "r²SCAN", "program": "dft", "energy_above_hull_meV_per_atom": 99, "magnetic_order": "none"}, "notes_on_the_results": {"notes": ["The free electrons' plasma energy is 5.18 eV (5.4 at 8° from c, 5.3 along b and 4.7 nearly perpendicular to the bc plane). The plasmon is given for light polarised in the direction in which the crystal conducts best. With the transitions between bands, the lowest plasmon lies at 12.52 eV, where that polarisation's ε₁ rises through zero and ε₂, with the free electrons' part, is 0.65.", "For light polarised in the direction in which the crystal conducts best, the ε₂ of the transitions between bands is already over 1 at 0.3 eV, the lowest energy that is looked at, so no onset is given. A clear window, in which it stays under 1 just above the plasmon, is looked for only where the plasmon lies under 5 eV.", "At 633 nm, depending on the polarisation, the reflectance runs from 62 to 70%, a contrast of 7 points by the unrounded values.", "The absorption of a small sphere of it in water has no strong, clear peak between 0.5 and 5 eV, but rises to 129 μm² per μm³ by 5 eV. The sphere's plasmon needs ε₁ near −3.5 and a small ε₂."]}, "run_times": {"this_property": ["r²SCAN single point with independent-particle optics (10 atoms, 405 k-points, 122 bands, k·p interpolation between the k-points): 57 s on 16 vCPUs (AMD EPYC)."]}}